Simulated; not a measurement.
{"series": "On bare wurtzite ZnO(10-10), one Zn atom takes one HCOO after another", "what_changes": "their number", "about": "These values are gathered from the members' own records, and the series may have further members that aren't given here. A pair of members is compared in the methods that have both. The methods disagree on it if two put it in opposite orders, each by more than any stated margin, and it's otherwise too close to tell if one is within that margin. Signs are counted likewise. A percentage is null where the mean size is within the margin. Agreement between methods doesn't show that they're right.", "quantities": [{"quantity": "the energy to take up the last ligand from its acid, in eV", "methods_and_checks": ["A model of a step in thermal atomic layer etching. Materials and reagents are varied systematically, so this pair needn't be a known or workable etch. Each value is the energy of its equation's right side less the left, so a large positive one is a very unfavourable step. What isn't in square brackets is a gas. Each gas is the one written molecule, though some would condense or form dimers, as those of Al and Ga do strongly. Plane-wave PAW DFT, with no zero-point terms. Learned potentials proposed the structures, r²SCAN+rVV10 converged them, and any other method is a single point on those. RPBE has no dispersion term, so can put a state that dispersion binds, as it does a large adsorbed molecule, far too high. This sort missed our check against whether acetylacetone etches oxide powders continuously, a little or not at all, which tests only an order. Over 9 cases, the energy of an atom's whole removal from one flat face in r²SCAN+rVV10 put 7 of 20 like pairs (35%) in the measured order, where the mark was 75% and chance gives 50%. So these energies alone don't tell which oxides an acid etches. No other acid was tested. Split afterwards, 4 of 6 pairs of one valence were right, but only 3 of the other 14. The likely reason is that these energies lack the entropy of the gas that is used up, and so favour a metal that takes more ligands. With two or more ligands on the atom, one search alone can miss a far lower form. "], "members": [{"member": "1", "note": "[surface] + HCOOH → [Zn with 1 HCOO, 1 H].", "r²SCAN+rVV10": -2.39, "HSE06-D3(BJ)": -2.33, "rev-vdW-DF2": -2.09, "RPBE": -1.56, "ωB97M-V": -2.41}, {"member": "2", "note": "[Zn with 1 HCOO, 1 H] + HCOOH → [Zn with 2 HCOO, 2 H]. By a learned potential, the surface with 2 HCOO on its Zn atom and 2 H on its O atoms is metastable by about 0.8 eV.", "r²SCAN+rVV10": -1.73, "HSE06-D3(BJ)": -1.62, "rev-vdW-DF2": -1.44, "RPBE": -0.73, "ωB97M-V": -1.74}], "agreement": {"margin": 0.03, "all methods but RPBE": {"on_each_member's_sign": {"agree": 2, "disagree": 0}, "on_each_pair's_order": {"agree": 1, "disagree": 0}}, "all methods": {"on_each_member's_sign": {"agree": 2, "disagree": 0}, "on_each_pair's_order": {"agree": 1, "disagree": 0}}, "HSE06-D3(BJ) against r²SCAN+rVV10": {"on_each_member's_sign": {"agree": 2, "disagree": 0}, "on_each_pair's_order": {"agree": 1, "disagree": 0}, "mean_difference": 0.085, "mean_absolute_difference_as_percent_of_the_mean_size": 4.1, "mean_absolute_difference_in_changes_between_members_as_percent_of_their_mean_size": 7.6}, "rev-vdW-DF2 against r²SCAN+rVV10": {"on_each_member's_sign": {"agree": 2, "disagree": 0}, "on_each_pair's_order": {"agree": 1, "disagree": 0}, "mean_difference": 0.295, "mean_absolute_difference_as_percent_of_the_mean_size": 14.3, "mean_absolute_difference_in_changes_between_members_as_percent_of_their_mean_size": 1.5}, "ωB97M-V against r²SCAN+rVV10": {"on_each_member's_sign": {"agree": 2, "disagree": 0}, "on_each_pair's_order": {"agree": 1, "disagree": 0}, "mean_difference": -0.015, "mean_absolute_difference_as_percent_of_the_mean_size": 0.7, "mean_absolute_difference_in_changes_between_members_as_percent_of_their_mean_size": 1.5}, "RPBE against r²SCAN+rVV10": {"on_each_member's_sign": {"agree": 2, "disagree": 0}, "on_each_pair's_order": {"agree": 1, "disagree": 0}, "mean_difference": 0.915, "mean_absolute_difference_as_percent_of_the_mean_size": 44.4, "mean_absolute_difference_in_changes_between_members_as_percent_of_their_mean_size": 25.8}}}]}